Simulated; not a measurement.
{"material": "amorphous C₅₄H₃₇Si₉ at 2.378 g/cm³", "nominal_atomic_percent": {"C": 54.0, "H": 37.0, "Si": 9.0}, "how_its_cells_were_made": "Learned potentials (NEPs) cooled 6 melts of about 135 atoms (starting temperature 4000 K) at 8.8 to 140 K/ps, at the stated density. Of several coolings of each, the amorphous one of lowest energy was annealed by the learned potential PET-MAD. The amorphous ones were 6 from NEP89. VASP, in r²SCAN+rVV10 without spin, then relaxed each glass's atoms at 0 K. Springs hindered gas molecules from forming while it was hot. The density is an input. So fast a quench leaves far more dangling bonds than a real film has, and the composition may really crystallise or unmix.", "cell": "Number 1 of 6. One cell's values scatter about the glass's.", "atoms_in_the_cell": {"C": 73, "H": 50, "Si": 12}, "structure": {"method": "A learned potential's quench, last relaxed in r²SCAN+rVV10 by our DFT code.", "cubic_cell_side_angstrom": 9.593, "positions_angstrom": {"C": [[8.25, 4.73, 9.1], [1.0, 7.77, 3.82], [3.93, 2.26, 0.06], [4.3, 9.25, 1.93], [4.33, 4.02, 5.39], [5.01, 5.17, 7.31], [6.79, 7.47, 9.31], [3.89, 4.64, 6.64], [6.32, 4.52, 7.43], [4.53, 4.43, 2.47], [0.14, 0.1, 2.43], [6.71, 2.2, 4.46], [3.76, 0.07, 8.4], [9.42, 9.54, 7.75], [9.4, 6.45, 1.78], [8.46, 9.13, 8.66], [2.08, 3.22, 5.08], [5.51, 8.83, 6.75], [8.15, 1.86, 9.44], [6.75, 0.13, 0.7], [3.85, 5.74, 3.01], [5.58, 7.77, 5.69], [6.97, 0.68, 4.37], [6.07, 6.21, 9.03], [6.39, 0.99, 1.75], [1.56, 8.75, 6.11], [6.16, 8.42, 0.5], [8.03, 4.13, 0.88], [4.9, 8.18, 1.12], [4.47, 4.52, 0.96], [8.97, 2.35, 8.44], [2.56, 4.72, 7.02], [0.25, 8.6, 6.79], [7.75, 2.7, 0.88], [1.55, 1.78, 0.4], [1.57, 4.2, 6.09], [7.4, 2.85, 5.66], [3.81, 3.28, 3.14], [4.0, 7.33, 7.81], [0.89, 9.19, 1.23], [8.25, 3.79, 3.62], [8.09, 7.7, 8.66], [2.6, 9.26, 9.11], [5.0, 6.32, 8.0], [5.85, 9.54, 3.8], [6.6, 3.15, 6.93], [4.4, 1.38, 8.55], [1.86, 8.68, 4.62], [3.23, 3.92, 4.4], [6.95, 5.1, 8.48], [1.7, 0.44, 0.32], [7.83, 0.47, 9.47], [4.22, 6.97, 1.0], [7.13, 2.18, 2.0], [4.88, 3.41, 0.07], [4.44, 8.71, 7.67], [5.21, 5.84, 0.7], [2.91, 5.41, 4.15], [6.45, 0.18, 6.73], [0.02, 1.41, 7.54], [7.47, 0.16, 5.69], [2.52, 1.93, 5.75], [1.3, 4.01, 2.14], [5.41, 0.36, 2.61], [8.26, 3.96, 5.11], [3.18, 6.48, 1.91], [8.51, 7.52, 2.43], [2.51, 2.75, 9.48], [5.42, 8.22, 4.27], [9.11, 3.8, 8.24], [3.63, 1.11, 5.16], [9.34, 8.47, 3.31], [7.32, 2.83, 3.27]], "H": [[7.99, 8.12, 1.69], [4.62, 1.47, 5.4], [1.04, 1.71, 7.34], [4.34, 1.95, 7.62], [8.83, 0.61, 2.11], [3.6, 8.8, 2.63], [4.84, 6.99, 5.82], [5.57, 4.44, 2.81], [2.18, 9.42, 6.67], [3.55, 1.01, 4.09], [3.48, 7.0, 6.88], [4.52, 2.5, 3.37], [5.18, 4.58, 4.97], [4.79, 3.79, 8.66], [5.65, 2.65, 6.85], [7.79, 0.58, 3.67], [3.99, 1.77, 1.02], [2.9, 8.35, 4.55], [6.53, 7.24, 5.79], [0.57, 3.95, 8.56], [0.73, 0.84, 2.97], [5.89, 3.06, 0.19], [2.36, 2.96, 8.41], [4.4, 8.07, 3.97], [7.72, 7.04, 3.02], [1.84, 0.08, 4.18], [1.3, 2.99, 4.35], [3.69, 0.31, 1.31], [3.63, 0.13, 5.61], [5.46, 1.21, 8.73], [2.75, 2.13, 6.79], [3.07, 2.79, 2.53], [7.15, 4.61, 1.33], [0.29, 8.5, 0.65], [1.64, 1.3, 5.74], [1.69, 4.42, 3.05], [4.66, 6.35, 3.39], [3.33, 5.96, 5.01], [7.05, 2.64, 7.77], [5.64, 2.35, 4.44], [6.47, 0.93, 7.48], [0.7, 2.11, 0.97], [5.94, 5.94, 1.52], [1.27, 2.94, 2.3], [0.02, 1.5, 4.76], [4.7, 3.04, 5.59], [5.99, 7.51, 3.65], [8.76, 8.8, 4.15], [7.85, 8.75, 5.55], [1.75, 8.61, 1.67]], "Si": [[2.53, 4.47, 0.78], [1.52, 7.03, 6.8], [8.75, 7.05, 6.93], [8.2, 5.92, 4.99], [1.53, 6.98, 2.29], [9.2, 4.64, 2.24], [1.74, 5.6, 8.59], [2.78, 7.47, 9.18], [8.69, 1.5, 5.9], [9.44, 4.42, 6.45], [9.29, 6.32, 9.5], [1.08, 6.05, 4.76]]}}, "density": {"method": "It's an input.", "g_per_cm3": 2.38}, "pressure": {"method": "The static pressure at that density, in r²SCAN+rVV10 by our DFT code.", "known_error": "It was within 1.5 GPa of VASP's in 19 films. It depends on the quench, and isn't a prediction of a deposited film's stress.", "caution": "Some of these results are doubtful; see the notes after them.", "gpa": 16.5, "notes_on_the_results": {"caution": ["At this density the quenched network is strongly compressed, so the values below aren't those of a film that is free of stress."]}}, "thermal_conductivity": {"method": "Calculated by the harmonic theory of Allen and Feldman, in r²SCAN+rVV10 without spin, by our plane-wave PAW DFT code. That relaxed the cell's atoms again at its volume, to 0.003 eV/Å, and found its force constants by perturbation theory, at 500 eV and the k-point (¼, ¼, ¼). They were interpolated to 4×4×4 wavevectors. The long-ranged forces of the Born charges are left out in this cell, where the filled and empty levels at that k-point, which may be a defect's, lie within 0.5 eV, and the levels there are smeared by 0.05 eV. A mode's diffusivity sums its couplings to the others by the heat flux, and we gave that sum's delta function a Gaussian's standard deviation of 2.5 meV, which is four spacings of the lower half of the modes. The modes have Bose–Einstein statistics, and the structure is frozen at every temperature. Anharmonicity, the long free paths of sound waves, any electrons' heat and a film's interfaces are left out.", "known_error": "It failed its check, and can read far too low. For 17 films of silicon nitride, silicon and carbon at room temperature, it gave a median 0.7 of the measured value, and 0.4 to 1.0 for eight in ten. It told them apart no better than one constant does. Hydrogenated silicon came out at a third of the measured value, and a bulk diamond-like carbon at under a tenth. Three carbon films read 0.8 to 1.5 at room temperature, and 0.4 to 0.9 at 100 K.", "cautions": ["Some of these results are doubtful; see the notes after them."], "at_300_k_w_per_m_k": 1.16, "along_x_y_and_z_at_300_k_w_per_m_k": [0.873, 1.3, 1.31], "by_temperature_w_per_m_k": {"100 K": 0.403, "150 K": 0.656, "200 K": 0.863, "250 K": 1.03, "300 K": 1.16, "400 K": 1.35, "500 K": 1.48, "600 K": 1.57}, "notes_on_the_results": {"cautions": ["In this cell, halving or doubling the Gaussian changes the value at 100 K by 10%."]}}, "run_times": ["r²SCAN+rVV10 relaxation, perturbation theory and Allen–Feldman sums in our DFT code (135 atoms): 495 s on 16 vCPUs (AMD EPYC)."]}